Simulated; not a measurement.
{"formula": "Ba2NdUO6", "space_group": "C2/m", "property": "relaxed structure and formation energy", "method": {"name": "r²SCAN+U (U = 1 eV on uranium)", "program": "our DFT code", "known_error": "On oxides and halides of Ce and uranium in our tests, it missed measured formation enthalpies by 0.04 eV per atom on average."}, "notes": ["A learned potential took the relaxation's first steps, and DFT finished it. No distortion of lower symmetry was looked for, except any that an order of spins or orbitals brings, so the crystal may be unstable against one.", "The values with spin–orbit coupling rest on a further run, with no atom moved and the spins started along c. All the others leave it out.", "The hull is built from a list of measured and predicted phases of these elements, in the same method. Most of those were relaxed by a learned potential and then loosely by DFT, which in a few left the potential's cell as it was.", "The energies of the metals with a U, and of O₂, F₂ and Cl₂, each have a shift that is fitted to measured formation enthalpies.", "A label such as O1 counts that element's sites, in the structure's order.", "Nd is calculated as trivalent, with its 4f electrons held in the core, so their moment and levels are left out. Its PAW file is pslibrary's, regenerated with an added f projector that was set by agreement with VASP.", "Holding 4f in the core leaves false steps in formation energy from one lanthanide to the next. In our tests against measurement, and relative to La₂O₃, the sesquioxides in plain r²SCAN are bound too weakly by 0.4 eV for each Pr, 0.25 for Nd and 0.1 for Sm, and too strongly by up to 0.1 for Tb to Er and 0.2 for Tm. Gd's and Lu's, with 4f in the valence, are 0.15 and 0.2 too weak on that scale. The steps are smaller in alloys. The energy above the hull mostly cancels these steps. A frozen 4f shell overstates the lanthanides' contraction. In our r²SCAN tests against measured cells, insulators' volumes were typically 2% too large with Pr or Nd and 1 to 2% too small with Dy to Tm, against 0.5% too large with Y, La or Lu.", "The moments on uranium are the spins alone, without the orbital moment, which opposes the spin and is usually as large or larger. The real moments on uranium, and their order, may be quite different, or they may vanish.", "Uranium has no stable isotope, so this crystal is radioactive.", "Its gap is called direct or indirect in the zone of the magnetic cell, which is twice as large as the crystal's primitive cell and folds its bands.", "The formation energy isn't corrected for spin–orbit coupling.", "In our tests on UO₂, CeO₂ and CeF₃, the gap in r²SCAN+U was about 1 to 3 eV too narrow (against the measured gaps in Chen and Kaltsoyannis, J. Phys. Chem. C 126, 11426, 2022; Lukens et al., Chemical Science, 2023; and Itoh et al., Journal of Luminescence, 2009).", "With spin–orbit coupling a gap in r²SCAN+U is usually too narrow, so it needn't be nearer the real one than the gap without.", "Its values with spin–orbit coupling are our DFT code's without it, plus the changes that VASP finds in r²SCAN+U, since our DFT code can't add it with our PAW files that hold 4f electrons in the core.", "r²SCAN+U can choose the wrong magnetic order, or give one to a crystal that really has none."], "caution": "Some of these results are doubtful; see the notes after them.", "values": {"formation_energy_eV_per_atom": -3.519, "energy_above_hull_meV_per_atom": 0, "band_gap_eV": 2.71, "gap_is_direct": true, "least_direct_gap_eV": 2.71, "density_g_per_cm3": 7.22, "volume_Å3_per_atom": 17.32, "magnetic_order_without_4f_moments": "antiferromagnetic", "kind_of_order_is_decided_in_this_method": false, "net_moment_without_4f_moments_μB_per_formula_unit": 0.0, "band_gap_with_spin_orbit_eV": 2.48, "dimensions_of_bonding": 3, "is_polar": false, "nearest_neighbours_Å": {"U–O": 2.16, "Nd–O": 2.36, "Ba–O": 2.67}, "neighbours": {"Ba": "11 O (5 at 2.67 to 2.80 and 6 at 3.19 to 3.51 Å) [1 more O at 3.64 Å]", "Nd": "6 O (4 at 2.36 and 2 at 2.38 Å) [NdO₆ octahedron, angles 87 to 93°]", "U": "6 O at 2.16 Å [UO₆ octahedron]", "O1": "1 U at 2.16 Å, 1 Nd at 2.38 Å and 3 Ba (1 at 2.67 and 2 at 3.19 Å)", "O2": "1 U at 2.16 Å, 1 Nd at 2.36 Å and 4 Ba (2 at 2.78 to 2.80 and 2 at 3.46 to 3.51 Å)"}, "shortest_distances_of_other_pairs_Å": {"Ba–U": 3.78, "Ba–Nd": 3.79}, "lowest_mixture_of_other_formulas": [{"formula": "BaNd2O4", "space_group": "Pnma", "share_of_atoms": 0.35, "formation_energy_eV_per_atom": -3.477, "structure_is_from": "the Materials Project"}, {"formula": "Ba2U2O7", "space_group": "Imma", "share_of_atoms": 0.275, "formation_energy_eV_per_atom": -3.538, "structure_is_from": "the Materials Project"}, {"formula": "Ba17U11O42", "space_group": "P-1", "share_of_atoms": 0.219, "formation_energy_eV_per_atom": -3.412, "structure_is_from": "the Materials Project"}, {"formula": "Ba3UO6", "space_group": "P2_1/c", "share_of_atoms": 0.156, "formation_energy_eV_per_atom": -3.296, "structure_is_by_analogy": true}], "energy_above_that_mixture_meV_per_atom": -68}, "structure": {"cell": {"a": 10.79, "b": 6.247, "c": 6.302, "beta": 125.38}, "sites": [["Ba", "4i", 0.249, 0, 0.7378], ["Nd", "2a", 0, 0, 0], ["U", "2d", 0, 0.5, 0.5], ["O", "4i", 0.2629, 0, 0.1746], ["O", "8j", 0.0499, 0.2594, 0.3127]], "relaxed_in": "r²SCAN+U (U = 1 eV on uranium)", "before_relaxation": {"source": "a calculated one from the Open Quantum Materials Database", "space_group": "C2/m", "cell": {"a": 10.799, "b": 6.235, "c": 6.317, "beta": 125.52}, "sites": [["Ba", "4i", 0.2497, 0, 0.7384], ["Nd", "2a", 0, 0, 0], ["U", "2d", 0, 0.5, 0.5], ["O", "4i", 0.261, 0, 0.1698], ["O", "8j", 0.0515, 0.258, 0.3122]]}}, "notes_on_the_results": {"notes": ["Through its 11 O, Ba shares faces with 4 Ba, 3 Nd and 3 U, edges with 2 Ba, 1 Nd and 1 U, and corners with 10 Ba. Through its 6 O, Nd shares faces with 6 Ba, edges with 2 Ba, and corners with 6 U. Through its 6 O, U shares faces with 6 Ba, edges with 2 Ba, and corners with 6 Nd.", "The formation energy is relative to bcc Ba, double hcp Nd, uranium's fitted energy and O₂'s fitted energy.", "Learned potentials relaxed some other structures of this formula and put them higher, and DFT didn't calculate them, so one may still be lower. The nearest is in space group Fm-3m, and is estimated to lie about 55 meV per atom higher.", "The relaxed crystal is itself among the listed phases, one from OQMD.", "The magnetic order is undecided, since the lowest states are too close to rank with confidence.", "The gap depends on the order: in r²SCAN+U and on the same k-points, another state, with a net moment of 1.0 μB per formula unit, has a gap that is 0.08 eV narrower.", "Occupations of the f shells' natural orbitals, out of 1 for each spin, with U = 1 eV on uranium: U, majority 1.00, 0.23 × 2, 0.22, 0.08 × 3 and minority 0.18 × 2, 0.17, 0.08 × 3, 0.00. These 5f orbitals are found without spin–orbit coupling, which would mix them, so the real states are combinations of them.", "The electrons with a U may settle in several states, and this is the lowest that a search found in this cell.", "In VASP's r²SCAN+U, the gap with spin–orbit coupling is 2.44 eV, against 2.67 eV without it. Its band edges weren't searched for again with spin–orbit coupling, so its gap with that may be too wide. VASP's runs for spin–orbit coupling didn't start from its filling of the orbitals, and with a U they may have ended in others."]}, "run_times": {"relaxation_and_ground_state": ["The learned potential PET-OMat, first guess at the structure, which DFT may not use (10 atoms): 9 s on 4 vCPUs (Intel Xeon).", "Our DFT code, r²SCAN+U single point, 11 runs: from 11 s (10 atoms, 48 k-points, light settings) to 55 s (20 atoms, 24 k-points, spin-polarised, light settings) on 4 vCPUs (Intel Xeon), summing to 6.3 min.", "Our DFT code, r²SCAN+U single point, 4 runs (spin-polarised): from 7 s (20 atoms, 24 k-points, light settings) to 36 s (10 atoms, 6×6×6 k-mesh) on 16 vCPUs, summing to 84 s.", "Our DFT code, r²SCAN+U search for the lowest filling of the orbitals, 2 runs (spin-polarised, light settings): 29 s (20 atoms, 9 k-points) and 1.7 min (10 atoms, 16 k-points) on 4 vCPUs (Intel Xeon).", "Our DFT code, r²SCAN+U relaxation (10 atoms, 60 k-points, spin-polarised, 6 steps): 24 s on 16 vCPUs (AMD EPYC).", "Our DFT code, r²SCAN+U single point with band energies, 2 runs (20 atoms, 108 k-points, spin-polarised): 17 s (bands at 19 k-points) and 28 s (bands at 78 k-points) on 16 vCPUs (AMD EPYC)."]}}